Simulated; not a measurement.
{"material": "A free film of monoclinic (P2₁/c) Hf0.5Zr0.5O2 with (-111) faces, 3 layers of cations thick, at its crystal's own lattice, with 4 × (H2O taken up) on each face of the cell", "series": ["A free film of monoclinic (P2₁/c) Hf0.5Zr0.5O2 with (-111) faces, 3 layers of cations thick, at its crystal's own lattice, with both faces ended alike. What changes is the ending.", "A free film of monoclinic (P2₁/c) Hf0.5Zr0.5O2 with (-111) faces, at its crystal's own lattice, with 4 × (H2O taken up) on each face of the cell. What changes is the thickness.", "A free film of a compound in the phase monoclinic (P2₁/c) with (-111) faces, 3 layers of cations thick, at its crystal's own lattice, with 4 × (H2O taken up) on each face of the cell. What changes is the compound.", "A free film of Hf0.5Zr0.5O2 with faces that come from the fluorite cube's {111}, 3 layers of cations thick, at its crystal's own lattice, with 4 × (H2O taken up) on each face of the cell. What changes is the phase and its face."], "method": "Plane-wave PAW DFT in VASP 6.6.1, with static nuclei and a 600 eV cutoff, on a neutral periodic film of Zr6Hf6O32H16 with 14 Å of vacuum and a dipole correction. It was cut from the crystal's r²SCAN+rVV10 structure (indexed on a cell of 5.107, 5.209 and 5.268 Å at 90.0°, 99.2° and 90.0°), with a face of 6.726 × 7.295 Å at 63.6°. Hf and Zr fill alternate planes, which cross the film. Energies are on a 1×2 k-mesh that is shifted off Γ. Levels are on a 2×2 one with Γ, which can miss a band's edge, and so are HSE06's energies, as differences from r²SCAN+rVV10's. One-shot HSE06 is HSE06's energy and levels on r²SCAN+rVV10's orbitals, without self-consistency. There is no vibrational energy, substrate or electrode. The learned potential PET-MAD, with an electrostatic term of ours, relaxed 1743 arrangements of a face on 1 cut of the crystal, with the inside held, and then 48 whole films. It also relaxed 5 starts made from the forms that like films take at another thickness or strain, in a smaller cell or in a like compound, or from its own with Hf and Zr exchanged. With steps from PET-MAD, r²SCAN+rVV10 relaxed 5 structures, and this is the lowest that keeps the phase. The others ended +0.01, +0.01, +0.01 and +0.07 eV from it. No larger cell was searched, and no other phase unless this film or a like one fell into it. Every atom was free, with no symmetry. The other functionals' values are single points on that structure and on its crystal's. By our own marks, a film keeps its phase if at most a twentieth of its middle layers' bonds break, as few are new, and as vectors they lie within 0.42 Å of the crystal's on average. A bond that moves by over 1.2 Å counts as broken.", "known_errors": ["r²SCAN+rVV10's adsorption energies of water, with no vibrations, against 10 heats measured on oxides' powders: 39% off on average (our mark is 25%), and 10 are too large in size; the changes between them are 59% off (mark 50%), and 26 of 33 go the right way. This missed our marks.", "r²SCAN+rVV10's adsorption energies of water and ammonia, with no vibrations, against 6 from thermal desorption off single faces of TiO2 and MgO: 24% off on average (our mark is 25%), and 5 are too large in size; the changes between them are 40% off (mark 50%), and 6 of 6 go the right way. This met our marks.", "r²SCAN+rVV10's surface energies with water, against 7 measured on powders: 62% off on average (our mark is 25%), and 0 are too large in size; the changes between them are 92% off (mark 50%), and 13 of 17 go the right way. This missed our marks.", "The crystals' ionisation energies in HSE06, one-shot or self-consistent, against 9 from photoemission on oxides and GaN: 7% off on average (our mark is 10%), and 3 are too large in size; the changes between them are 71% off (mark 50%), and 24 of 27 go the right way. This missed our marks.", "A search with twice the effort, from another seed, found a lower form, by over 0.02 J/m², in 3 of 34 films with an ending or moved ions that keep their phase. The largest gain was 0.09 J/m², or 8% of their mean surface energy.", "The records give the forms so found, but a film with no such start may have missed as much.", "With hydrogen on the faces, the levels depend on which of several nearly tied arrangements is lowest. In 33 of our first 94 watered films with several forms, those within 0.1 eV of each other differed by over 0.5 eV in the vacuum's step, and by up to 1.9 eV, or 30% of an ionisation energy.", "In PBEsol, Quantum ESPRESSO's energies for each area differ from VASP's by 1.1% on average, in 82 of our bare films.", "On average over the 306 of our bare Hf0.5Zr0.5O2 films that had both, one-shot HSE06 differs from self-consistent HSE06 by 0.2% in the energy for each area, +0.05 eV (+0.6%) in the ionisation energy and +0.13 eV (+2.4%) in the gap."], "doubts": ["Some of these results are doubtful; see the notes after them."], "thickness_at_the_crystal's_density_nm": 0.94, "r²SCAN+rVV10_phase": "Of the 50 bonds that its middle has as cut, it has broken 0, and it has made 0 new. As vectors they lie 0.04 Å from the crystal's. The coordination there is 6.8. So it keeps its phase.", "energies": {"about": "The film's energy over that of its crystal and the gases, for the area of its two faces, so it's their mean. The cell takes up 8 H2O, as free molecules at 0 K.", "surface_energy_J_per_m2": {"r²SCAN+rVV10": -0.398, "r²SCAN": -0.422, "PBEsol": -0.512, "LDA": -0.832, "one-shot HSE06": -0.298, "HSE06": -0.306}, "the_compound's_usual_phase": "monoclinic (P2₁/c)", "the_film's_energy_over_that_phase's_crystal_and_the_gases_meV_per_cation": {"r²SCAN+rVV10": -182.3, "r²SCAN": -193.1, "PBEsol": -234.3, "LDA": -380.3, "one-shot HSE06": -136.4, "HSE06": -140.1}, "coverage": "9.10 × (H2O taken up) per nm²", "energy_of_the_change_from_the_bare_film_eV": {"for": "each (H2O taken up)", "r²SCAN+rVV10": -1.252, "r²SCAN": -1.112, "PBEsol": -1.126, "LDA": -1.492, "one-shot HSE06": -0.95, "HSE06": -0.954, "methods_agree_on_the_sign": "yes"}}, "r²SCAN+rVV10_stress": {"about": "The film's stress beyond its crystal's, as the mean of its two faces. It's positive where a face would shrink, and x is along the cell's first axis.", "surface_stress_N_per_m": {"xx": 1.2, "yy": 1.69, "xy": -0.11}}, "levels_eV": {"the_top's_vacuum_over_the_bottom's": {"r²SCAN+rVV10": -0.02, "r²SCAN": -0.02, "PBEsol": -0.01, "LDA": -0.01, "HSE06": -0.02}, "about_the_edges": "Against the vacuum beside each face. The film's own edges are its last filled and first empty levels, wherever in the film they lie. The crystal's edges are those of the bulk, placed by the mean potential at the middle layers' cations, so they leave out surface states and confinement.", "the_film's_own_edges": {"r²SCAN+rVV10": {"top": {"ionisation_energy": 5.61, "electron_affinity": 1.09}, "bottom": {"ionisation_energy": 5.63, "electron_affinity": 1.11}, "gap": 4.52}, "one-shot HSE06": {"top": {"ionisation_energy": 6.35, "electron_affinity": 0.64}, "bottom": {"ionisation_energy": 6.37, "electron_affinity": 0.66}, "gap": 5.71}, "HSE06": {"top": {"ionisation_energy": 6.33, "electron_affinity": 0.72}, "bottom": {"ionisation_energy": 6.35, "electron_affinity": 0.74}, "gap": 5.61}}, "the_crystal's_edges": {"r²SCAN+rVV10": {"top": {"ionisation_energy": 5.55, "electron_affinity": 1.28}, "bottom": {"ionisation_energy": 5.57, "electron_affinity": 1.3}, "gap": 4.27}, "one-shot HSE06": {"top": {"ionisation_energy": 6.28, "electron_affinity": 0.84}, "bottom": {"ionisation_energy": 6.3, "electron_affinity": 0.86}, "gap": 5.44}, "HSE06": {"top": {"ionisation_energy": 6.26, "electron_affinity": 0.92}, "bottom": {"ionisation_energy": 6.28, "electron_affinity": 0.93}, "gap": 5.35}}, "change_in_the_crystal's_ionisation_energy_from_the_bare_film_as_the_faces'_mean": {"r²SCAN+rVV10": -1.64, "one-shot HSE06": -1.64, "HSE06": -1.62, "methods_agree_on_the_sign": "yes"}}, "r²SCAN+rVV10_structure": {"about": "Coordinations are Hoppe's effective ones, with their weighted bond lengths. An anion's charge is Bader's, with its hydrogens'. A face's anions are those down to 1.2 Å under its outer layer of cations.", "space_group_within_0.05_A": "P1", "its_cut_leaves_two_like_faces": true, "the_crystal": {"coordination": 6.7, "bond_A": 2.134, "bader_charge_e": 2.67, "anions": ["4 O on 3 cations at 2.09 Å, -1.31 e", "4 O on 4 cations at 2.20 Å, -1.36 e"]}, "layers_of_cations_from_the_top": {"coordination": [6.7, 6.8, 6.7], "bond_A": [2.143, 2.135, 2.143], "bader_charge_e": [2.67, 2.67, 2.67]}, "spacings_between_them_A": [3.141, 3.141], "their_changes_from_the_crystal's_percent": [-0.2, -0.2], "each_face's_anions_and_any_foreign_ones_inside": {"top": ["4 O on 3 cations at 2.13 Å, -1.32 e", "2 O on 4 cations at 2.19 Å, -1.35 e", "1 OH on 1 cation at 2.15 Å, -0.69 e", "1 OH on 2 cations at 2.18 Å, -0.69 e", "1 OH2 on 0 cations, -0.01 e", "2 OH2 on 1 cation at 2.33 Å, +0.00 e"], "bottom": ["4 O on 3 cations at 2.13 Å, -1.32 e", "2 O on 4 cations at 2.19 Å, -1.35 e", "1 OH on 1 cation at 2.17 Å, -0.70 e", "1 OH on 2 cations at 2.18 Å, -0.69 e", "1 OH2 on 0 cations, -0.01 e", "2 OH2 on 1 cation at 2.33 Å, +0.01 e"]}, "cell_A": [[6.726, 0.0, 0.0], [3.239, 6.537, 0.0], [0.0, 0.0, 28.7]], "fractional_positions": {"H": "0.2765 0.2254 0.7560; 0.1026 0.0324 0.7172; 0.1433 0.3340 0.7102; 0.8894 0.0260 0.6958; 0.0713 0.6306 0.6941; 0.7951 0.5207 0.6904; 0.5391 0.6406 0.6859; 0.3807 0.0327 0.6810; 0.9443 0.5867 0.3196; 0.7932 0.9909 0.3145; 0.5361 0.1044 0.3106; 0.2701 0.9843 0.3049; 0.4426 0.5891 0.3041; 0.1866 0.2846 0.2895; 0.2288 0.5842 0.2826; 0.0517 0.3946 0.2440", "O": "0.2170 0.1992 0.7278; 0.0486 0.9437 0.7011; 0.6565 0.5015 0.6893; 0.0272 0.5334 0.6805; 0.4128 0.9342 0.6558; 0.7566 0.0844 0.6375; 0.3092 0.6150 0.6286; 0.0060 0.2561 0.6211; 0.7295 0.6293 0.6014; 0.4025 0.2747 0.5867; 0.9644 0.8040 0.5787; 0.3152 0.9328 0.5671; 0.7040 0.3277 0.5439; 0.0655 0.4515 0.5309; 0.6193 0.9775 0.5226; 0.3072 0.6228 0.5076; 0.0282 0.9974 0.4921; 0.7080 0.6475 0.4778; 0.2678 0.1711 0.4703; 0.6248 0.2912 0.4566; 0.0149 0.6848 0.4330; 0.3686 0.8181 0.4223; 0.9245 0.3494 0.4138; 0.6053 0.9908 0.3990; 0.3290 0.3631 0.3788; 0.0179 0.0089 0.3721; 0.5754 0.5369 0.3635; 0.9134 0.6840 0.3450; 0.3080 0.0848 0.3190; 0.6720 0.1284 0.3123; 0.2842 0.6729 0.2983; 0.1105 0.4204 0.2724", "Hf": "0.1189 0.9415 0.6214; 0.0845 0.4938 0.6068; 0.4236 0.3125 0.5122; 0.3809 0.8642 0.4977; 0.7204 0.6810 0.4037; 0.6901 0.2303 0.3872", "Zr": "0.6387 0.3929 0.6138; 0.6102 0.9408 0.5970; 0.9503 0.7591 0.5027; 0.9069 0.3101 0.4886; 0.2464 0.1283 0.3934; 0.2120 0.6805 0.3790"}}, "notes_on_the_results": {"doubts": ["Some of its molecules are on no cation, and can turn at little cost, so its levels and the vacuum's step are those of just one of many nearly tied arrangements."]}, "run_times": ["a crystal's r²SCAN+rVV10 relaxation in VASP, with steps from PET-MAD (12 atoms): 255 s on 16 vCPUs (AMD EPYC).", "a search of the faces with the learned potential PET-MAD, 5 runs (36 to 60 atoms): 177 to 1,324 s each on 16 vCPUs (AMD EPYC, Intel Xeon).", "a film's r²SCAN+rVV10 relaxation in VASP, with steps from PET-MAD, 6 runs (36 to 60 atoms): 417 to 886 s each on 16 vCPUs (AMD EPYC, Intel Xeon).", "relaxations with the learned potential PET-MAD, 3 runs (36 to 60 atoms): 49 to 52 s each on 8 vCPUs (AMD EPYC).", "a film's single points in VASP, in r²SCAN+rVV10, r²SCAN, PBEsol and the LDA, with Bader's charges by critic2, 2 runs (36 to 60 atoms): 503 to 885 s each on 16 vCPUs (AMD EPYC, Intel Xeon).", "a film's one-shot HSE06 single point in VASP, after one in r²SCAN+rVV10, 2 runs (36 to 60 atoms): 477 to 733 s each on 16 vCPUs (AMD EPYC).", "a film's HSE06 single point in VASP, after one in r²SCAN+rVV10, 2 runs (36 to 60 atoms): 2,927 to 5,373 s each on 32 vCPUs (AMD EPYC).", "a crystal's single points in VASP, in r²SCAN+rVV10, r²SCAN, PBEsol and the LDA, with Bader's charges by critic2 (12 atoms): 233 s on 8 vCPUs (AMD EPYC).", "a crystal's one-shot HSE06 single point in VASP, after one in r²SCAN+rVV10, 2 runs (12 atoms): 210 to 269 s each on 8 vCPUs (AMD EPYC).", "a crystal's HSE06 single point in VASP, after one in r²SCAN+rVV10, 2 runs (12 atoms): 929 to 1,204 s each on 32 vCPUs (AMD EPYC).", "a crystal's single points in VASP, in r²SCAN+rVV10, r²SCAN, PBEsol and the LDA, with Bader's charges by critic2 (12 atoms): 322 s on 16 vCPUs (AMD EPYC).", "a molecule's r²SCAN+rVV10 relaxation in VASP, and its single points in the other functionals (3 atoms): 457 s on 16 vCPUs (AMD EPYC)."]}